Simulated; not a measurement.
{"property": "energy of a planar fault", "host": "GaN", "host_structure": "wurtzite", "fault": "I2 stacking fault on (0 0 0 1)", "condition": "+2% of biaxial strain", "series": ["The I2 stacking fault on (0 0 0 1) in wurtzite GaN, by biaxial strain"], "definition": "The energy is the excess over the perfect crystal, for each unit of the fault's area. The strain lies in the fault's plane, and the crystal is free along the normal.", "method": "r²SCAN, with plane waves and PAW, in a periodic cell of 40 atoms with no vacuum, and one fault in its 51 Å. The stacking defines the structure, so none was searched for. The atoms and the cell relaxed along the normal, keeping the threefold symmetry. The plane waves faded out smoothly about a cutoff of 510 eV, with Gaussian smearing of 0.01 eV, and energies are taken to zero width. It was relaxed on 8×8×1 (generalised) k-points, and its energy is on 14×14×1 (generalised). The DFT code's search for lower electronic states ran on each final structure, and included magnetic ones. HSE06, PBEsol and LDA repeated it as single points on r²SCAN's structures, at 480, 480 and 480 eV. The structures were scaled by 1.000 for PBEsol and 0.991 for LDA, which brings the pure host to that functional's own volume. HSE06 took the coarser mesh, and its energies add r²SCAN's change from that to the finer one. TASK gave band edges alone. There is no spin–orbit coupling, and no vibration or temperature. Neighbours are listed out to 2.37 Å, or to 1.22 times the nearest one's distance if that is more.", "known_errors": "Against measured intrinsic, I2 and single Shockley faults in 20 semiconductors, the median error was 10% (6 mJ/m²) in r²SCAN, 11% in HSE06, 18% in PBEsol and 29% in LDA. r²SCAN missed by a factor of 1.7 to 4.6 in ZnO, where it was low, and in GaN, InN, BeO, ZnS and ZnSe, where it was high. Other stackings' energies weren't checked. Cells half as long again moved 14 faults' energies by 1.2 mJ/m² (0.5%) on average, and at most by 9 (2.5%). The effect of strain or of carriers hasn't been checked against measurements.", "fault_energy_mJ_per_m2": {"r2SCAN": 62.4, "HSE06": 85.3, "PBEsol": 51.5, "LDA": 47.6}, "agreement": "The methods agree on the sign. They span 37.7, or 61% of their mean size.", "band_edges": {"about": "These are one-electron levels of the repeated cell, with no exciton. Each shift is from the perfect crystal's edge, aligned by the atoms' potentials midway between faults, and a narrowing over the gap means that the bands overlap. r²SCAN looked for the edges at the crystal's valleys and along lines of the plane's zone, and the other functionals took its best k-points, which are in the cell's first two reciprocal vectors. A share is a level's within 6 Å of a fault's middle, where 25% of the atoms lie. A level that the fault binds weakly or repels depends on the faults' spacing, and on the field that their steps of potential leave between them. A shift away from the gap comes from the repetition, and a lone fault has none. Against 12 measured falls of an exciton's energy at stacking faults, HSE06's narrowing had a median error of 23% (0.03 eV). It was within 15% for six of seven faults in 4H-SiC and 78% too large for the (4,1) fault, and 31 to 52% too small in GaN, ZnO and GaAs. Other boundaries' levels weren't checked. Cells half as long again moved five narrowings by 0.02 eV (14%) on average, and more than doubled 3C-SiC's, which is polar.", "HSE06": {"perfect_gap_eV": 2.945, "narrowing_eV": 0.068, "last_filled_level": {"shift_eV": 0.016, "share_near_a_fault": 0.28, "k_in_the_plane": [0.0, 0.0]}, "first_empty_level": {"shift_eV": -0.052, "share_near_a_fault": 0.39, "k_in_the_plane": [0.0, 0.0]}}, "r2SCAN": {"perfect_gap_eV": 2.113, "narrowing_eV": 0.06, "last_filled_level": {"shift_eV": 0.015, "share_near_a_fault": 0.28, "k_in_the_plane": [0.0, 0.0]}, "first_empty_level": {"shift_eV": -0.045, "share_near_a_fault": 0.37, "k_in_the_plane": [0.0, 0.0]}}, "TASK": {"perfect_gap_eV": 2.845, "narrowing_eV": 0.081, "last_filled_level": {"shift_eV": 0.019, "share_near_a_fault": 0.28, "k_in_the_plane": [0.0, 0.0]}, "first_empty_level": {"shift_eV": -0.062, "share_near_a_fault": 0.41, "k_in_the_plane": [0.0, 0.0]}}, "agreement_on_the_narrowing": "The methods agree on the sign. They span 0.021, or 30% of their mean size."}, "rise_in_an_electron's_potential_energy_across_the_fault_towards_the_cation_face_eV": {"r2SCAN": -0.256, "HSE06": -0.272, "PBEsol": -0.238, "LDA": -0.241}, "at_the_fault_r2SCAN": {"energy_for_each_cell_of_the_plane_meV": 35.5, "area_of_that_cell_ang2": 9.13, "on_the_coarser_mesh_mJ_per_m2": 62.5, "expansion_along_the_normal_ang": 0.015, "layers_by_cubic_or_hexagonal_stacking": "hhhhhhhhhcchhhhhhhhh", "nearest_inequivalent_atoms": [{"element": "N", "height_ang": -5.45, "stacking": "hexagonal", "neighbours_ang": "1 Ga at 1.957, 3 Ga at 1.972", "bader_charge_e": -1.66}, {"element": "Ga", "height_ang": -4.84, "stacking": "hexagonal", "neighbours_ang": "1 N at 1.958, 3 N at 1.972", "bader_charge_e": 1.66}, {"element": "N", "height_ang": -2.88, "stacking": "hexagonal", "neighbours_ang": "1 Ga at 1.958, 3 Ga at 1.971", "bader_charge_e": -1.65}, {"element": "Ga", "height_ang": -2.27, "stacking": "cubic", "neighbours_ang": "1 N at 1.961, 3 N at 1.971", "bader_charge_e": 1.66}, {"element": "N", "height_ang": -0.31, "stacking": "cubic", "neighbours_ang": "1 Ga at 1.961, 3 Ga at 1.972", "bader_charge_e": -1.64}, {"element": "Ga", "height_ang": 0.3, "stacking": "cubic", "neighbours_ang": "1 N at 1.960, 3 N at 1.972", "bader_charge_e": 1.64}, {"element": "N", "height_ang": 2.26, "stacking": "cubic", "neighbours_ang": "1 Ga at 1.960, 3 Ga at 1.973", "bader_charge_e": -1.65}, {"element": "Ga", "height_ang": 2.88, "stacking": "hexagonal", "neighbours_ang": "1 N at 1.957, 3 N at 1.973", "bader_charge_e": 1.65}, {"element": "N", "height_ang": 4.84, "stacking": "hexagonal", "neighbours_ang": "1 Ga at 1.957, 3 Ga at 1.972", "bader_charge_e": -1.66}, {"element": "Ga", "height_ang": 5.45, "stacking": "hexagonal", "neighbours_ang": "1 N at 1.958, 3 N at 1.972", "bader_charge_e": 1.66}]}, "perfect_crystal_r2SCAN": {"space_group": "P6_3mc (186)", "unstrained_cell_to_which_the_indices_refer": {"a_ang": 3.184, "b_ang": 3.184, "c_ang": 5.184, "alpha": 90.0, "beta": 90.0, "gamma": 120.0}, "bulk_modulus_at_fixed_shape_and_sites_GPa": 197, "unstrained_gap_eV": 2.37, "stress_xx_yy_zz_GPa_tension_positive": [8.3, 8.3, 0.0], "atoms": [{"element": "N", "neighbours_ang": "1 Ga at 1.959, 3 Ga at 1.971", "bader_charge_e": -1.66}, {"element": "Ga", "neighbours_ang": "1 N at 1.959, 3 N at 1.971", "bader_charge_e": 1.66}]}, "structure_r2SCAN": {"space_group": "R3m (160)", "cell_ang": [[3.247, 0.0, 0.0], [1.624, 2.812, 0.0], [-1.624, -0.937, 51.371]], "atoms_ang": ["Ga 0.000 0.000 -0.007", "N 0.000 0.000 1.951", "Ga 1.624 0.937 2.561", "N 1.624 0.937 4.519", "Ga 0.000 0.000 5.129", "N 0.000 0.000 7.087", "Ga 1.624 0.937 7.697", "N 1.624 0.937 9.655", "Ga 0.000 0.000 10.265", "N 0.000 0.000 12.223", "Ga 1.624 0.937 12.833", "N 1.624 0.937 14.791", "Ga 0.000 0.000 15.401", "N 0.000 0.000 17.359", "Ga 1.624 0.937 17.969", "N 1.624 0.937 19.927", "Ga 0.000 0.000 20.537", "N 0.000 0.000 22.495", "Ga 1.624 0.937 23.104", "N 1.624 0.937 25.065", "Ga 3.247 1.875 25.678", "N 3.247 1.875 27.638", "Ga 0.000 0.000 28.252", "N 0.000 0.000 30.209", "Ga 3.247 1.875 30.819", "N 3.247 1.875 32.777", "Ga 0.000 0.000 33.387", "N 0.000 0.000 35.345", "Ga 3.247 1.875 35.955", "N 3.247 1.875 37.913", "Ga 0.000 0.000 38.524", "N 0.000 0.000 40.481", "Ga 3.247 1.875 41.092", "N 3.247 1.875 43.049", "Ga 0.000 0.000 43.660", "N 0.000 0.000 45.617", "Ga 3.247 1.875 46.228", "N 3.247 1.875 48.185", "Ga 0.000 0.000 48.796", "N 0.000 0.000 50.753"]}, "run_times": ["r²SCAN relaxation of the perfect crystal, in the DFT code (4 atoms): 12 s on 8 vCPUs (AMD EPYC).", "r²SCAN relaxation of a fault, with single points of it and of the perfect crystal, in the DFT code (40 atoms): 118 s on 16 vCPUs (AMD EPYC).", "HSE06 single points on r²SCAN's structures, in the DFT code (40 atoms): 30 s on one H200.", "PBEsol search for the perfect crystal's volume, in the DFT code (4 atoms): 4 s on 8 vCPUs (AMD EPYC).", "PBEsol single points on r²SCAN's structures, in the DFT code (40 atoms): 76 s on 16 vCPUs (AMD EPYC).", "LDA search for the perfect crystal's volume, in the DFT code (4 atoms): 4 s on 8 vCPUs (AMD EPYC).", "LDA single points on r²SCAN's structures, in the DFT code (40 atoms): 56 s on 16 vCPUs (AMD EPYC).", "TASK single points on r²SCAN's structures, in the DFT code (40 atoms): 124 s on 16 vCPUs (AMD EPYC)."]}